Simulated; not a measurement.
{"formula": "MoO3", "space_group": "Pna2_1", "property": "point defect", "of": {"defect": "S on O's site", "site": ["O", "4a", 0.1987, 0.2867, 0.4594]}, "method": {"name": "HSE06 supercell at one k-point, with the atoms held where r²SCAN left them after a search in PBEsol, and corrected for its size", "program": "VASP 6.6.1, with our DFT code for the band gap and the permittivities, and pydefect 0.10.1 for the correction"}, "notes": ["No charge more positive than +4 was calculated, though it may reach one, so a level may be missing. An electron that might trap itself beside it wasn't sought. Only the nearest neighbours are listed, so longer bonds may be left out.", "In such a compound of Mo, HSE06's gap may be too wide as well as too narrow, and the levels' depths err with it.", "The remaining notes are on the crystal's structure and ground state.", "The gap in r²SCAN is typically 20 to 30% too narrow, by our tests."], "caution": "Some of these results are doubtful; see the notes after them.", "structure": {"cell": {"a": 5.587, "b": 5.423, "c": 7.163}, "sites": [["Mo", "4a", 0.0834, 0.006, 0], ["O", "4a", 0.0083, 0.9309, 0.2479], ["O", "4a", 0.1987, 0.2867, 0.4594], ["O", "4a", 0.2488, 0.271, 0.0362]], "relaxed_in": "r²SCAN", "starting_structure": "a calculated one from the Materials Project"}, "values": {"host_band_gap_eV": 3.08, "stable_charges": null, "transition_levels": [{"charges": "+4/+3", "above_valence_band_eV": 2.5, "below_conduction_band_eV": 0.58}, {"charges": "+3/+1", "above_valence_band_eV": null, "below_conduction_band_eV": null}, {"charges": "+1/0", "above_valence_band_eV": 2.51, "below_conduction_band_eV": 0.56}]}, "ground_state": {"method": "r²SCAN", "program": "our DFT code", "energy_above_hull_meV_per_atom": 0, "magnetic_order": "none"}, "notes_on_the_results": {"notes": ["Charges from +4 to −2 were calculated, in a supercell of 64 atoms whose images lie 10.6 Å apart. There, at one mean-value k-point, away from Γ, VASP relaxed 23 defect structures with PBEsol, and then, with r²SCAN, the best at each charge that the defect held. A relaxation stops, often at its first step in the second functional, once it is predicted to gain under 4 meV more in the first or 8 meV in the second, and that gain is counted. One that runs out of steps may have up to 50 meV left. The size correction (after Kumagai and Oba) uses a static permittivity of 10 to 125 by axis. Of three sites it is on the one that is lowest at a charge of 0, by 0.00 and 0.27 eV in PBEsol. Its other charges were started only there, and on another site its levels may differ.", "VASP then ran HSE06 on seven of the defect's structures and on the perfect cell, with the atoms held. Those are the states that were stable in r²SCAN or might become so, and the hybrid hasn't tested any other charge. The valence-band top is the perfect cell's highest level, moved by r²SCAN's step from its k-point to the true top, and the gap of 3.1 eV is HSE06's by our DFT code.", "At a charge of +2 it was run only without spin, between two states that have spin. So a lower state there may have been missed, and the level that skips it isn't settled.", "As the Fermi level rises through the gap, the defect's charge seems to go from +4 to +3, then +1, then 0. (+4/+3) lies 2.50 eV above the valence-band top and 0.58 eV below the conduction-band bottom. (+3/+1) isn't settled, and came out 2.50 eV above the valence-band top and 0.57 eV below the conduction-band bottom. It takes more than one electron at once (negative U), and there the charge +2 lies 0.14 eV higher. (+1/0) lies 2.51 eV above the valence-band top and 0.56 eV below the conduction-band bottom. No negative state was found to be stable in the gap (though the crossing (0/−1) lies only 0.04 eV inside the conduction band).", "Counting from the valence-band top, the study from r²SCAN's energies, in the same gap, has (+4/+3) at 2.34 eV; (+3/+1) at 2.37 eV; (+1/0) at 2.42 eV.", "At a charge of 0, it has 2 Mo at 2.17 to 2.55 Å, where O had 2 Mo at 1.73 to 2.26 Å, and lies 1.0 Å off the site. At a charge of +1, with one unpaired electron and 63% of the atoms' spin on four Mo, it has 1 O at 1.62 Å, where O had 1 Mo at 1.73 Å (of which 1 Mo is now 2.59 Å away), and lies 1.0 Å off the site, and one O atom has moved 0.8 Å towards the defect's site. At a charge of +3, with one unpaired electron and 57% of the atoms' spin on three Mo, it has 2 O at 1.55 to 1.60 Å, where O had 1 Mo at 1.73 Å (of which 1 Mo is now 2.44 Å away), and lies 1.6 Å off the site, and one O atom has moved 1.0 Å off its site. At a charge of +4, it has 2 O at 1.53 to 1.59 Å, where O had 1 Mo at 1.73 Å (of which 1 Mo is now 2.43 Å away), and lies 1.5 Å off the site, and one O atom has moved 1.0 Å towards the defect's site.", "At a charge of +4, HSE06 leaves a force of 1.7 eV/Å, net of any in the perfect cell, on an atom, so that state might gain up to some tenths of an eV by relaxing.", "At a charge of +4 at least one starting structure didn't settle, or rearranged the whole cell, and is left out.", "The remaining notes are on the crystal's structure and ground state.", "The crystal's relaxation began in space group Pc with 16 atoms in the primitive cell, and ended within 0.03 Å of the higher symmetry of space group Pna2_1."], "on_the_method": {"known_error": "This sort of defect wasn't checked systematically, but donors' levels deeper than 0.1 eV were 0.3 eV from measured ones on average, and anion vacancies' 0.5 eV."}}, "run_times": {"this_property": ["Our DFT code, r²SCAN single point (16 atoms, 48 k-points): 7 s on 4 vCPUs (AMD EPYC).", "Our DFT code, HSE06 single point with band energies (16 atoms, 54 k-points, bands at 3 k-points): 83 s on 16 vCPUs (AMD EPYC).", "Our DFT code, r²SCAN single point with band energies (16 atoms, 96 k-points, bands at 4 k-points): 16 s on 4 vCPUs (AMD EPYC).", "Our DFT code, r²SCAN DFPT Γ-point phonons, permittivity and Born charges with their ground state (16 atoms, 72 k-points, further k-points of its own for the field's response): 53 s on 16 vCPUs (AMD EPYC).", "Our DFT code, r²SCAN DFPT Γ-point phonons with their ground state (16 atoms, 280 k-points): 2.0 min on 16 vCPUs (AMD EPYC).", "pydefect, finite-size charge corrections, 33 runs: 2 to 6 s each on 4 vCPUs (AMD EPYC), summing to 97 s.", "Its runs, timed or not, include those on the perfect crystal, and the semilocal search for the defect's structures."]}}